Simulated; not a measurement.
{"formula": "GdRh2", "space_group": "Fd-3m", "property": "relaxed structure and ground state", "method": {"name": "B3LYP", "program": "dft", "in_general": "The crystal is relaxed with density functional theory in a plane-wave PAW code, using B3LYP, a hybrid functional that was fitted to molecules, with a fifth of exact exchange, with spin. DFT starts from a learned potential's guess (PET-MAD or PET-OMat) where that lies near the starting structure, and from the starting structure too where the guess goes far. A few collinear magnetic orders are tried wherever a moment survives, and the relaxation keeps the starting symmetry unless such an order lowers it. All this is at 0 K, for perfectly ordered crystals, without zero-point energy, spin–orbit coupling, a Hubbard U or long-range dispersion forces. Here r²SCAN relaxes each crystal first and searches its magnetic orders. B3LYP then relaxes it again on a coarser k-mesh, and its energy is corrected to the usual mesh by the change that r²SCAN shows between the two. In HSE06, where we tested it, that leaves an error of about 2 meV per atom in an insulator, and up to 20 in a metal. Where both functionals give a crystal no moments and a gap of over 0.15 eV, and r²SCAN shows that the coarser mesh displaces its structure, that is corrected in the same way."}, "notes": ["B3LYP began from r²SCAN's result, and ran on a coarser k-mesh. Its energy is corrected to the usual mesh by the change that r²SCAN shows between the two, which in a metal leaves it uncertain by 5 to 20 meV per atom."], "structure": {"origin_choice": 2, "cell": {"a": 7.619}, "sites": [["Gd", "8a", 0.125, 0.125, 0.125], ["Rh", "16d", 0.5, 0.5, 0.5]], "relaxed_in": "B3LYP", "starting_structure": "a calculated one from the Materials Project", "before_relaxation": {"space_group": "Fd-3m", "origin_choice": 2, "cell": {"a": 7.531}, "sites": [["Gd", "8a", 0.125, 0.125, 0.125], ["Rh", "16d", 0.5, 0.5, 0.5]]}}, "values": {"volume_Å3_per_atom": 18.43, "density_g_per_cm3": 10.91, "formation_energy_eV_per_atom": -0.888, "band_gap_eV": 0.0, "magnetic_order": "ferromagnetic", "net_spin_moment_μB_per_formula_unit": 6.98, "largest_atomic_spin_moment_μB": 7.08}, "notes_on_the_results": {"notes": ["Relaxed GdRh₂: space group Fd-3m, 6 atoms in the primitive cell, 18.43 Å³ per atom, 10.91 g/cm³", "Neighbours: Gd has 12 Rh at 3.16 Å and 4 Gd at 3.30 Å. Rh has 6 Rh at 2.69 Å and 6 Gd at 3.16 Å [icosahedron].", "Formation energy: −0.888 eV per atom, from ferromagnetic hcp Gd (space group P6_3/mmc) and fcc Rh (space group Fm-3m).", "Magnetism: undecided, since B3LYP can't rank its best parallel and opposed orders. The results here are for the one that is ferromagnetic, with a net moment of 6.98 μB per formula unit (μ₀M = 1.472 T). The moments within atomic spheres, whose radii are about 0.4 of each atom's shortest bond and so grow with it, are Gd 7.08, Rh −0.10 μB. r²SCAN searched the magnetic orders from six collinear starts, and its best with opposed spins was then relaxed in B3LYP too. In B3LYP that lies 2.5 meV per Gd above parallel spins, give or take 60 on these k-meshes, which is too little to rank them. In r²SCAN itself, the best order with opposed spins lies 17.1 meV per Gd above parallel spins.", "r²SCAN had relaxed the crystal to 17.74 Å³ per atom.", "Band gap (B3LYP): none, so it is a metal."]}, "run_times": {"this_calculation": ["r²SCAN single point, 11 runs (spin-polarised): from 6 s (6 atoms, 5×5×5 k-mesh) to 26 s (12 atoms, 256 k-points, light settings) on 4 vCPUs, summing to 2.5 min.", "r²SCAN single point, 4 runs (spin-polarised): from 13 s (12 atoms, 216 k-points, light settings) to 27 s (24 atoms, 108 k-points, light settings) on 16 vCPUs, summing to 81 s.", "r²SCAN relaxation (6 atoms, 7×7×7 k-mesh, spin-polarised, 5 steps): 14 s on 4 vCPUs (AMD EPYC).", "B3LYP single point, 4 runs (spin-polarised): from 44 s (6 atoms, 128 k-points) to 4.2 min (12 atoms, 64 k-points) on 16 vCPUs, summing to 9.8 min.", "PBEsol+U single point, 3 runs (spin-polarised): from 5 s (6 atoms, 3×3×3 k-mesh) to 14 s (12 atoms, 16 k-points) on 4 vCPUs (Intel Xeon), summing to 24 s.", "PBEsol+U search for the lowest filling of the orbitals, 2 runs (spin-polarised, light settings): 7 s (6 atoms, 3×3×3 k-mesh) and 70 s (12 atoms, 16 k-points) on 4 vCPUs (Intel Xeon).", "PBEsol+U single point (12 atoms, 16 k-points, spin-polarised): 8 s on 4 vCPUs (Intel Xeon).", "B3LYP relaxation, 2 runs (spin-polarised, 5 steps): 2.2 min (6 atoms, 128 k-points) and 20 min (12 atoms, 64 k-points) on 16 vCPUs.", "Together these used 9.2 vCPU-hours."]}}